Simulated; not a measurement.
{"formula": "BiAu3O6", "space_group": "C2/m", "property": "large polarons", "method": {"name": "r²SCAN, by Fröhlich's model and Feynman's solution of it, from the band masses, the Born charges and the vibrations at Γ", "program": "dft", "known_error": "In our tests on six simple semiconductors and halides, the electrons' coupling lay within 20% of the value that follows from measurements in five (listed by Devreese, arXiv:cond-mat/0004497) and was half of it in CuCl (whose measured phonon we took from memory), and holes, edges of d or f bands and compounds of Pb, Bi or Po weren't tested."}, "notes": ["Spin–orbit coupling is left out. Where an edge is made of the levels of Bi or Au, other than s levels, it can change that carrier's mass severalfold, and the other values change with the mass.", "Masses are in electron masses, at the polar phonons' energy from each band edge, and α is the Fröhlich coupling. The model leaves out short-range forces, which can trap a carrier whatever its α.", "Here k is in the reciprocal vectors of the cell that is given."], "caution": "Some of these results are doubtful; see the notes after them.", "structure": {"cell": {"a": 10.255, "b": 6.961, "c": 4.102, "beta": 94.91}, "sites": [["Bi", "2a", 0, 0, 0], ["Au", "2b", 0, 0.5, 0], ["Au", "4f", 0.25, 0.25, 0.5], ["O", "4i", 0.1521, 0, 0.555], ["O", "8j", 0.1233, 0.286, 0.1115]], "relaxed_in": "r²SCAN", "starting_structure": "a guess, made by putting other elements into another crystal's structure, and relaxing or resizing it with learned potentials"}, "values": {"electron_frohlich_coupling": 2.01, "electron_polaron_binding_meV": 42, "electron_polaron_mass_m_e": 1.3, "hole_frohlich_coupling": 2.95, "hole_polaron_binding_meV": 60, "hole_polaron_mass_m_e": 2.8, "mean_longitudinal_polar_phonon_meV": 20}, "ground_state": {"method": "r²SCAN", "program": "dft", "energy_above_hull_meV_per_atom": 0, "magnetic_order": "none"}, "notes_on_the_results": {"notes": ["ε∞ is 8.18 and ε₀ is 20.4, and 1/ε∞ − 1/ε₀, as a mean over directions, is 0.0747. The longitudinal polar modes that screen most lie between 8 and 85 meV. One mean stands for them only roughly.", "Electrons, at the zone-boundary point k = (0, 0, 0.5): the conductivity mass is 0.85, and α uses ⟨√m⟩² = 0.93. Summed over the polar modes, α is 2.01, and with a mean phonon of 20 meV the length √(ħ/2mω) is 14.2 Å. The polaron is bound by 42.1 meV, and its mass is 1.3. With the band's anisotropy, the coupling is taken to add to the polaron's mass as α = 2.32 would in a round band. By direction and band, the masses run from about 0.52 to 2.2 or more, so one mass stands for them only roughly.", "Holes, at the zone-boundary point k = (1, 0, −0.5): the conductivity mass is 1.3, and α uses ⟨√m⟩² = 1.6. Summed over the polar modes, α is 2.95, and with a mean phonon of 20 meV the length √(ħ/2mω) is 11.0 Å. The polaron is bound by 60.3 meV, and its mass is 2.8. With the band's anisotropy, the coupling is taken to add to the polaron's mass as α = 3.34 would in a round band. By direction and band, the masses run from about 0.74 to 7.3 or more, so one mass stands for them only roughly.", "With so narrow a calculated gap, ε∞ and a light band's mass can be far off, and the polarons' values with them.", "The remaining notes are on the crystal's structure and ground state.", "The crystal's relaxation began in space group P-1 with 10 atoms in the primitive cell, and ended within 0.03 Å of the higher symmetry of space group C2/m.", "In r²SCAN, a gap as narrow as this crystal's is often half the real one, or less."]}, "run_times": {"this_property": ["r²SCAN DFPT Γ-point phonons, permittivity and Born charges with their ground state (10 atoms, 160 k-points, 192-point k-mesh for the field's response in a reduced basis, 480-point k-mesh for the sum of the electric susceptibility): 13 min on 16 vCPUs (AMD EPYC).", "r²SCAN single point with band energies, 2 runs (10 atoms, 160 k-points, bands at 189 k-points): 10 s each on 16 vCPUs (AMD EPYC).", "Together these used 3.6 vCPU-hours."]}}